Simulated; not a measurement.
{"formula": "TiCrIr6", "space_group": "P-6m2", "property": "magnetic moments under pressure", "method": {"name": "r²SCAN, from cells of slightly less and more volume with the shape and atoms relaxed, at 0 K", "program": "dft", "known_error": "In our tests of r²SCAN on three strongly magnetic metals, the net moment's fall with pressure was within 12% of the measured one in two of them, but three times too small in YFe₂, and in 29 crystals whose d ln m/d ln V was 1 or more, another meta-GGA found no magnetic order in half, and typically differed by a factor of two in the rest."}, "notes": ["The values leave out spin–orbit coupling.", "The remaining notes are on the crystal's structure and ground state.", "r²SCAN puts the magnetic metals Cr, Fe and Co too low in energy beside many of their compounds, so one that has been made can seem unstable, most of all where that element is among its competing phases.", "r²SCAN can give a metal moments that are too large, or that the real one lacks, and can choose the wrong order."], "values": {"log_moment_slope_with_log_volume": 3.71, "hydrostatic_bulk_modulus_GPa": 306}, "structure": {"cell": {"a": 5.447, "c": 4.359}, "sites": [["Ti", "1a", 0, 0, 0], ["Cr", "1d", "1/3", "2/3", 0.5], ["Ir", "3j", 0.4968, 0.5032, 0], ["Ir", "3k", 0.8309, 0.1691, 0.5]], "relaxed_in": "r²SCAN", "starting_structure": "a calculated one from the Open Quantum Materials Database"}, "ground_state": {"method": "r²SCAN", "program": "dft", "energy_above_hull_meV_per_atom": 37, "magnetic_order": "antiferromagnetic"}, "notes_on_the_results": {"notes": ["With 2% less and more volume (steps of 0.02 in ln V), and the shape and atoms relaxed, in the same magnetic order, the pressure changes by +6.42 and −5.82 GPa, which is a bulk modulus of 306 GPa. Each 1% of volume changes a by 0.34% and c by 0.32%.", "The integral of the spin density's size, which is 0.36 μB per atom, changes by −7.76% when squeezed and by +7.09% when stretched, so d ln m/d ln V is 3.71."]}, "run_times": {"this_property": ["r²SCAN relaxation in a fixed cell, 5 runs (16 atoms, 486 k-points, spin-polarised): from 41 s (1 step) to 89 s (3 steps) on 16 vCPUs, summing to 4.8 min."]}}